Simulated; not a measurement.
{"formula": "Li11GeAs5", "space_group": "Cm", "property": "electric field gradients and quadrupole couplings", "method": {"name": "r²SCAN", "program": "dft", "known_error": "In our tests on 74 crystals, 83 quadrupole couplings of various elements lay typically 10% from the measured ones, and within 25% four times in five, though small ones can be far off."}, "notes": ["The gradients are for atoms at rest. Vzz is the tensor's principal value of largest size. A coupling is the size of eQVzz/h, for the isotope's tabulated quadrupole moment Q (Stone, IAEA, INDC(NDS)-0833, 2021). A site's number counts its element's sites in the structure's order."], "caution": "Some of these results are doubtful; see the notes after them.", "structure": {"cell": {"a": 14.229, "b": 4.238, "c": 10.591, "beta": 118.61}, "sites": [["Li", "2a", 0, 0, 0], ["Li", "2a", 0.0016, 0, 0.5201], ["Li", "2a", 0.1784, 0, 0.8223], ["Li", "2a", 0.1988, 0, 0.3285], ["Li", "2a", 0.3992, 0, 0.2123], ["Li", "2a", 0.5659, 0, 0.1628], ["Li", "2a", 0.6001, 0, 0.9319], ["Li", "2a", 0.5999, 0, 0.4415], ["Li", "2a", 0.789, 0, 0.7297], ["Li", "2a", 0.7998, 0, 0.2482], ["Li", "2a", 0.816, 0, 0.0151], ["Ge", "2a", 0.4064, 0, 0.6509], ["As", "2a", 0.0027, 0, 0.2658], ["As", "2a", 0.2018, 0, 0.0861], ["As", "2a", 0.3898, 0, 0.8735], ["As", "2a", 0.5851, 0, 0.6783], ["As", "2a", 0.8055, 0, 0.5008]], "relaxed_in": "r²SCAN", "starting_structure": "a guess, made by putting other elements into another crystal's structure, and relaxing or resizing it with learned potentials"}, "values": {"sites": {"Li1": {"Vzz_1e21_V_per_m2": -0.09, "asymmetry": 0.5, "isotope": "7Li", "quadrupole_coupling_size_MHz": 0.083, "highest_NQR_line_MHz": 0.043}, "Li2": {"Vzz_1e21_V_per_m2": 0.06, "asymmetry": 0.6, "isotope": "7Li", "quadrupole_coupling_size_MHz": 0.06, "highest_NQR_line_MHz": 0.032}, "Li3": {"Vzz_1e21_V_per_m2": 0.07, "asymmetry": 0.46, "isotope": "7Li", "quadrupole_coupling_size_MHz": 0.068, "highest_NQR_line_MHz": 0.035}, "Li4": {"Vzz_1e21_V_per_m2": -0.16, "asymmetry": 0.7, "isotope": "7Li", "quadrupole_coupling_size_MHz": 0.157, "highest_NQR_line_MHz": 0.085}, "Li5": {"Vzz_1e21_V_per_m2": 0.27, "asymmetry": 0.09, "isotope": "7Li", "quadrupole_coupling_size_MHz": 0.259, "highest_NQR_line_MHz": 0.13}, "Li6": {"Vzz_1e21_V_per_m2": 0.13, "asymmetry": 0.51, "isotope": "7Li", "quadrupole_coupling_size_MHz": 0.123, "highest_NQR_line_MHz": 0.064}, "Li7": {"Vzz_1e21_V_per_m2": 0.07, "asymmetry": 0.45, "isotope": "7Li", "quadrupole_coupling_size_MHz": 0.065, "highest_NQR_line_MHz": 0.034}, "Li8": {"Vzz_1e21_V_per_m2": 0.02}, "Li9": {"Vzz_1e21_V_per_m2": 0.11, "asymmetry": 0.21, "isotope": "7Li", "quadrupole_coupling_size_MHz": 0.111, "highest_NQR_line_MHz": 0.056}, "Li10": {"Vzz_1e21_V_per_m2": 0.05, "asymmetry": 0.01, "isotope": "7Li", "quadrupole_coupling_size_MHz": 0.052, "highest_NQR_line_MHz": 0.026}, "Li11": {"Vzz_1e21_V_per_m2": 0.05, "asymmetry": 0.57, "isotope": "7Li", "quadrupole_coupling_size_MHz": 0.052, "highest_NQR_line_MHz": 0.027}, "Ge": {"Vzz_1e21_V_per_m2": -7.23, "asymmetry": 0.78, "isotope": "73Ge", "quadrupole_coupling_size_MHz": 34.2, "highest_NQR_line_MHz": 5.41}, "As1": {"Vzz_1e21_V_per_m2": 3.79, "asymmetry": 0.24, "Vzz_axis": "at 85° to its shortest bond (to Li)", "isotope": "75As", "quadrupole_coupling_size_MHz": 28.5, "highest_NQR_line_MHz": 14.4}, "As2": {"Vzz_1e21_V_per_m2": -4.03, "asymmetry": 0.01, "Vzz_axis": "at 18° to its shortest bond (to Li)", "isotope": "75As", "quadrupole_coupling_size_MHz": 30.3, "highest_NQR_line_MHz": 15.1}, "As3": {"Vzz_1e21_V_per_m2": 26.0, "asymmetry": 0.18, "Vzz_axis": "towards a neighbouring Ge", "isotope": "75As", "quadrupole_coupling_size_MHz": 195, "highest_NQR_line_MHz": 98.1}, "As4": {"Vzz_1e21_V_per_m2": 24.6, "asymmetry": 0.24, "Vzz_axis": "along its bonds to Ge and Li", "isotope": "75As", "quadrupole_coupling_size_MHz": 185, "highest_NQR_line_MHz": 93.2}, "As5": {"Vzz_1e21_V_per_m2": -25.2, "asymmetry": 0.74, "Vzz_axis": "at 29° to its shortest bond (to Li)", "isotope": "75As", "quadrupole_coupling_size_MHz": 189, "highest_NQR_line_MHz": 103}}}, "ground_state": {"method": "r²SCAN", "program": "dft", "energy_above_hull_meV_per_atom": 14, "magnetic_order": "none"}, "notes_on_the_results": {"notes": ["By Löwdin's projections, As3's p orbital along the axis of Vzz holds 1.12 electrons, and the two across it 1.67 each on average; As4's p orbital along the axis of Vzz holds 1.15 electrons, and the two across it 1.68 each on average; As5's p orbital along the axis of Vzz holds 1.72 electrons, and the two across it 1.24 each on average. These counts move charge from anions to cations, so they compare only between sites with like neighbours, and to about 0.03 electron. In our tests such counts followed large changes of a gradient, but not always those of about 10%.", "At Li1, Li2, Li3, Li4, Li5, Li6, Li7, Li8, Li9, Li10, Li11 and Ge, a coarser mesh of k-points may change the gradient by up to a quarter, or by 0.04 × 10²¹ V/m² where it is small.", "At Li8 the asymmetry comes out as 0.27, and 7Li's coupling and highest NQR line as 0.024 and 0.012 MHz. Only Vzz is given as a value, and it shows only that the gradient is near zero, since in a metal so small a one may be mostly the k-mesh's noise.", "The remaining notes are on the crystal's structure and ground state.", "The ground state's bands, in r²SCAN, touch or overlap only slightly, and that functional can close a real gap."]}, "run_times": {"this_property": ["r²SCAN single point with electric field gradients, 2 runs (17 atoms): 23 s (735 k-points) and 24 s (400 k-points) on 16 vCPUs.", "r²SCAN single point (17 atoms, 400 k-points): 19 s on 16 vCPUs (AMD EPYC).", "Together these used 18 vCPU-minutes."]}}